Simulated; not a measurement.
{"formula": "Tl2Ni(CN)4", "space_group": "P2_1/c", "property": "orbital make-up of the electronic states", "method": {"name": "r²SCAN, with Löwdin's projections of the states", "program": "our DFT code", "known_error": "In our tests on 61 crystals, our DFT code and VASP agreed within 0.05 eV on a centre and 1 point on a share nine times in ten, but another choice of orbitals often changes a share by 10 to 60% of itself, and typically moves a centre by 0.1 eV, or by 0.3 for an early metal's d and 0.7 for a metal's p."}, "notes": ["Our DFT code projects the states on free atoms' orbitals, made orthogonal by Löwdin's method, and our own script averages over energy, so counts and shares are approximate.", "A shell's centre is the mean energy of the middle 80% of its filled states, over all its element's atoms, and its marks are the means around their 10% and 90% points. Its count includes its share of the bonds, so a formally empty shell has one too.", "What a shell has below the lowest energy that is counted, as in the 2s bands of N, O and F, is left out, so its count can be short.", "Energies are from the valence-band top, and states are counted down to −12 eV, or −17 for Tl 6s. A shell may have gaps between its marks, so its centre is a mean and needn't be a level. Weight in a distant band can pull a mark far out, and the centre too.", "The shares of the highest filled and the lowest empty state are means over any states that are degenerate with them. Those within 0.3 eV can differ, since a flatter band nearby can outweigh that state.", "The rest of the states lies in shells that aren't named, such as most elements' outer s, or in no orbital, as between the atoms. Most metals' empty p shells aren't projected on, so their neighbours' counts and shares take in part of that weight.", "These states are calculated without spin–orbit coupling, which would split Tl 6p.", "The remaining notes are on the crystal's structure and ground state.", "The gap in r²SCAN is typically 20 to 30% too narrow, by our tests.", "With spin–orbit coupling a gap in r²SCAN is usually too narrow, so it needn't be nearer the real one than the gap without."], "values": {"filled_shells": {"Tl 6s": {"electrons_per_atom": 1.9, "centre_eV": -2.98, "lower_mark_eV": -5.6, "upper_mark_eV": -0.5}, "Tl 6p": {"electrons_per_atom": 0.6, "centre_eV": -3.51, "lower_mark_eV": -6.1, "upper_mark_eV": -1.0}, "Ni 3d": {"electrons_per_atom": 8.6, "centre_eV": -1.78, "lower_mark_eV": -5.2, "upper_mark_eV": -0.4}, "C 2p": {"electrons_per_atom": 2.5, "centre_eV": -3.71, "lower_mark_eV": -6.9, "upper_mark_eV": -2.0}, "N 2p": {"electrons_per_atom": 3.6, "centre_eV": -3.11, "lower_mark_eV": -5.4, "upper_mark_eV": -1.4}}, "shares_within_0.3_eV_of_the_valence_band_top_percent": {"Ni 3d": 57, "Tl 6s": 22, "N 2p": 6, "C 2p": 6, "Tl 6p": 4, "the rest": 6}, "shares_within_0.3_eV_of_the_conduction_band_bottom_percent": {"Tl 6p": 44, "N 2p": 23, "C 2p": 22, "Tl 6s": 2, "Ni 3d": 1, "the rest": 8}, "shares_of_the_highest_filled_state_percent": {"Ni 3d": 48, "Tl 6s": 23, "N 2p": 9, "Tl 6p": 5, "C 2p": 4, "the rest": 11}, "shares_of_the_lowest_empty_state_percent": {"Tl 6p": 46, "N 2p": 23, "C 2p": 22, "Tl 6s": 1, "the rest": 8}}, "structure": {"cell": {"a": 6.222, "b": 7.143, "c": 9.762, "beta": 112.58}, "sites": [["Tl", "4e", 0.3046, 0.157, 0.5793], ["Ni", "2a", 0, 0, 0], ["C", "4e", 0.0041, 0.4998, 0.6896], ["C", "4e", 0.2521, 0.6586, 0.5605], ["N", "4e", 0.0077, 0.0005, 0.3097], ["N", "4e", 0.4102, 0.739, 0.1003]], "relaxed_in": "r²SCAN", "starting_structure": "a measured one from the Crystallography Open Database"}, "ground_state": {"method": "r²SCAN", "program": "our DFT code", "energy_above_hull_meV_per_atom": 211, "magnetic_order": "none"}, "run_times": {"this_property": ["Our DFT code, r²SCAN single point with density of states (22 atoms, 48 k-points, 432-point k-mesh for the density of states): 36 s on 16 vCPUs (AMD EPYC)."]}}